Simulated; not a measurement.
{"series": "Crystals in Pmmn with 2 Sn and 2+4 X in the primitive cell (further candidates)", "what_changes": "the element X, and at times its site or the structure's type", "about": "These values are gathered from the members' own records, and the series may have further members that aren't given here. A pair of members is compared in the methods that have both. The methods disagree on it if two put it in opposite orders, each by more than any stated margin, and it's otherwise too close to tell if one is within that margin. Signs are counted likewise. A percentage is null where the mean size is within the margin. Agreement between methods doesn't show that they're right.", "quantities": [{"quantity": "the mean ρλ at 295 K, in 1e-16 Ω m²", "methods_and_checks": ["Plane-wave PAW DFT, on perfect crystals, each at its functional's own 0 K lattice."], "members": [{"member": "Ni3Sn (space group Pmmn)", "note": "In HSE06 the program warned of a possible lower state, with a gap or unpaired spins, though true metals can get that warning too. A search of the primitive cell found one 48 meV an atom lower, with moments of up to 0.75 µB. All other HSE06 values here are of the higher state. In HSE06 the lower one's mean ρλ is 11.2e-16 Ω m², or 1.13 times the higher one's. Hybrids tend to overstate metals' magnetism, and no finer mesh was tried, so the real crystal may have no such state.", "r²SCAN": 10.2, "PBEsol": 10.1, "RPBE": 10.6, "r²SCAN with spin–orbit coupling": 10.3, "LAK": 10.2, "TASK": 10.1, "HSE06": 9.95}, {"member": "Cu3Sn (space group Pmmn)", "note": "In HSE06 the program warned of a possible lower state, with a gap or unpaired spins, though true metals can get that warning too. A search of the primitive cell found none.", "r²SCAN": 9.7, "PBEsol": 9.6, "RPBE": 10.4, "r²SCAN with spin–orbit coupling": 9.79, "LAK": 9.72, "TASK": 9.76, "HSE06": 9.96}], "agreement": {"margin": 0.05, "all methods": {"on_each_member's_sign": {"agree": 2, "disagree": 0}, "on_each_pair's_order": {"agree": 0, "disagree": 0, "too_close_to_tell": 1}}, "PBEsol against r²SCAN": {"on_each_member's_sign": {"agree": 2, "disagree": 0}, "on_each_pair's_order": {"agree": 1, "disagree": 0}, "mean_difference": -0.1, "mean_absolute_difference_as_percent_of_the_mean_size": 1.0, "mean_absolute_difference_in_changes_between_members_as_percent_of_their_mean_size": 0.0}, "RPBE against r²SCAN": {"on_each_member's_sign": {"agree": 2, "disagree": 0}, "on_each_pair's_order": {"agree": 1, "disagree": 0}, "mean_difference": 0.55, "mean_absolute_difference_as_percent_of_the_mean_size": 5.5, "mean_absolute_difference_in_changes_between_members_as_percent_of_their_mean_size": 60.0}, "r²SCAN with spin–orbit coupling against r²SCAN": {"on_each_member's_sign": {"agree": 2, "disagree": 0}, "on_each_pair's_order": {"agree": 1, "disagree": 0}, "mean_difference": 0.095, "mean_absolute_difference_as_percent_of_the_mean_size": 1.0, "mean_absolute_difference_in_changes_between_members_as_percent_of_their_mean_size": 2.0}, "LAK against r²SCAN": {"on_each_member's_sign": {"agree": 2, "disagree": 0}, "on_each_pair's_order": {"agree": 1, "disagree": 0}, "mean_difference": 0.01, "mean_absolute_difference_as_percent_of_the_mean_size": 0.1, "mean_absolute_difference_in_changes_between_members_as_percent_of_their_mean_size": 4.0}, "TASK against r²SCAN": {"on_each_member's_sign": {"agree": 2, "disagree": 0}, "on_each_pair's_order": {"agree": 1, "disagree": 0}, "mean_difference": -0.02, "mean_absolute_difference_as_percent_of_the_mean_size": 0.8, "mean_absolute_difference_in_changes_between_members_as_percent_of_their_mean_size": 32.0}, "HSE06 against r²SCAN": {"on_each_member's_sign": {"agree": 2, "disagree": 0}, "on_each_pair's_order": {"agree": 0, "disagree": 0, "too_close_to_tell": 1}, "mean_difference": 0.005, "mean_absolute_difference_as_percent_of_the_mean_size": 2.6, "mean_absolute_difference_in_changes_between_members_as_percent_of_their_mean_size": 102.0}}}, {"quantity": "the bulk's mean phonon-limited resistivity at 295 K, in µΩ cm", "methods_and_checks": ["Plane-wave PAW DFT, on perfect crystals, each at its functional's own 0 K lattice. The linearised Boltzmann equation was solved with harmonic phonons and their couplings from density-functional perturbation theory. It leaves out thermal expansion, anharmonicity, defects, and scattering by other electrons or by spins. A mean resistivity is that of the mean conductivity. A mean free path is the Fermi surface's ρλ over the resistivity, unless it's weighted by the current. This method missed its lab check. At room temperature the main method differed from the measured phonon-limited resistivities of 10 compounds by a factor of 1.6 on average (7 too low). Studies of one compound can differ by 70%. It differed from 16 less certain values, most of which include defects' resistance, by a factor of 1.9 on average (15 too low)."], "members": [{"member": "Ni3Sn (space group Pmmn)", "r²SCAN": 7.79, "PBEsol": 7.42, "RPBE": 8.94, "r²SCAN with spin–orbit coupling": 8.05}, {"member": "Cu3Sn (space group Pmmn)", "r²SCAN": 6.09, "PBEsol": 5.87, "RPBE": 7.35, "r²SCAN with spin–orbit coupling": 6.22}], "agreement": {"margin": 0.05, "all methods": {"on_each_member's_sign": {"agree": 2, "disagree": 0}, "on_each_pair's_order": {"agree": 1, "disagree": 0}}, "PBEsol against r²SCAN": {"on_each_member's_sign": {"agree": 2, "disagree": 0}, "on_each_pair's_order": {"agree": 1, "disagree": 0}, "mean_difference": -0.295, "mean_absolute_difference_as_percent_of_the_mean_size": 4.3, "mean_absolute_difference_in_changes_between_members_as_percent_of_their_mean_size": 8.8}, "RPBE against r²SCAN": {"on_each_member's_sign": {"agree": 2, "disagree": 0}, "on_each_pair's_order": {"agree": 1, "disagree": 0}, "mean_difference": 1.2, "mean_absolute_difference_as_percent_of_the_mean_size": 17.4, "mean_absolute_difference_in_changes_between_members_as_percent_of_their_mean_size": 6.5}, "r²SCAN with spin–orbit coupling against r²SCAN": {"on_each_member's_sign": {"agree": 2, "disagree": 0}, "on_each_pair's_order": {"agree": 1, "disagree": 0}, "mean_difference": 0.195, "mean_absolute_difference_as_percent_of_the_mean_size": 2.8, "mean_absolute_difference_in_changes_between_members_as_percent_of_their_mean_size": 7.6}}}, {"quantity": "the mean resistivity of a 10 nm square line with diffuse walls at 295 K, in µΩ cm", "methods_and_checks": ["Plane-wave PAW DFT, on perfect crystals, each at its functional's own 0 K lattice. Each film or square line is a flawless single crystal at 295 K, with the bulk's bands, and with walls that are assumed to scatter every electron diffusely. Grain boundaries, liners, surface states and confinement are left out, so the narrowest widths only show that model's limit. It's solved in the relaxation-time approximation, in which each state takes the transport time of the nearest patch of the Fermi surface in the bulk's full Boltzmann solution for scattering by phonons. A mean is over 192 evenly spread orientations, as for long grains in series. This model passed its lab check on elemental metals' films. With diffuse faces the main method differed from 16 measured rises in resistivity of thin single-crystal films, of 6 elemental metals and nearly all from one laboratory, by 39% on average (12 too low), where our limit for passing is 50%, and gave about half of the one magnet's. It differed from 12 less certain values by a factor of 1.5 on average. An earlier study of this model missed a stricter limit on more films. Lines are unchecked. No compound has a firm check."], "members": [{"member": "Ni3Sn (space group Pmmn)", "r²SCAN": 18.1, "PBEsol": 17.7, "RPBE": 19.7, "r²SCAN with spin–orbit coupling": 18.6}, {"member": "Cu3Sn (space group Pmmn)", "r²SCAN": 15.7, "PBEsol": 15.3, "RPBE": 17.5, "r²SCAN with spin–orbit coupling": 15.9}], "agreement": {"margin": 0.2, "all methods": {"on_each_member's_sign": {"agree": 2, "disagree": 0}, "on_each_pair's_order": {"agree": 1, "disagree": 0}}, "PBEsol against r²SCAN": {"on_each_member's_sign": {"agree": 2, "disagree": 0}, "on_each_pair's_order": {"agree": 1, "disagree": 0}, "mean_difference": -0.4, "mean_absolute_difference_as_percent_of_the_mean_size": 2.4, "mean_absolute_difference_in_changes_between_members_as_percent_of_their_mean_size": 0.0}, "RPBE against r²SCAN": {"on_each_member's_sign": {"agree": 2, "disagree": 0}, "on_each_pair's_order": {"agree": 1, "disagree": 0}, "mean_difference": 1.7, "mean_absolute_difference_as_percent_of_the_mean_size": 10.1, "mean_absolute_difference_in_changes_between_members_as_percent_of_their_mean_size": 8.3}, "r²SCAN with spin–orbit coupling against r²SCAN": {"on_each_member's_sign": {"agree": 2, "disagree": 0}, "on_each_pair's_order": {"agree": 1, "disagree": 0}, "mean_difference": 0.35, "mean_absolute_difference_as_percent_of_the_mean_size": 2.1, "mean_absolute_difference_in_changes_between_members_as_percent_of_their_mean_size": 12.5}}}]}